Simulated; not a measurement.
{"formula": "BiGaO3", "space_group": "Pcca", "property": "relaxed structure and formation energy", "method": {"name": "r²SCAN", "program": "dft", "known_error": "On oxides and halides in our tests, it missed measured formation enthalpies by 0.07 eV per atom and volumes by 1% on average. Its competing phases and elements may have used one too. Put on one zero, their energies agreed within 0.13 meV per atom in nine of ten, but about one magnetic run in fifty ended in another state."}, "notes": ["A learned potential took the relaxation's first steps, and DFT finished it. No distortion of lower symmetry was looked for, except any that an order of spins or orbitals brings, so the crystal may be unstable against one.", "The values with spin–orbit coupling rest on a further run, with no atom moved. All the others leave it out. In our tests on four compounds of Pb, formation energies lay 0.12 eV per atom below measured enthalpies on average without the coupling, and 0.03 below with it.", "The hull is built from a list of measured and predicted phases of these elements, in the same method. Most of those were relaxed by a learned potential and then loosely by DFT, which in a few left the potential's cell as it was.", "Without spin–orbit coupling, which lowers free atoms of Tl, Pb, Bi and Po, the cohesive energy is too high.", "A label such as O1 counts that element's sites, in the structure's order.", "The measured crystal that matches it was made under high pressure, and may be only metastable at normal pressure.", "The formation energy is relative to rhombohedral Bi, α-Ga and O₂ molecules.", "With spin–orbit coupling a gap in r²SCAN is usually too narrow, so it needn't be nearer the real one than the gap without."], "values": {"formation_energy_eV_per_atom": -1.686, "energy_above_hull_meV_per_atom": 16, "cohesive_energy_eV_per_atom": 4.41, "band_gap_eV": 2.4, "gap_is_direct": false, "least_direct_gap_eV": 2.47, "density_g_per_cm3": 7.79, "volume_Å3_per_atom": 13.92, "magnetic_order": "none", "formation_energy_with_spin_orbit_eV_per_atom": -1.593, "band_gap_with_spin_orbit_eV": 2.21, "least_direct_gap_with_spin_orbit_eV": 2.28, "dimensions_of_bonding": 3, "is_polar": false, "nearest_neighbours_Å": {"Ga–O": 1.85, "Bi–O": 2.17}, "neighbours": {"Bi": "6 O (2 at 2.17, 2 at 2.30 and 2 at 2.69 Å)", "Ga": "4 O (2 at 1.85 and 2 at 1.87 Å) [GaO₄ tetrahedron, angles 104 to 121°]", "O1": "2 Ga at 1.87 Å (135° apart) and 2 Bi at 2.69 Å", "O2": "1 Ga at 1.85 Å and 2 Bi at 2.17 and 2.30 Å"}, "shortest_distances_of_other_pairs_Å": {"Ga–Ga": 3.46, "Bi–Bi": 3.5, "Bi–Ga": 3.56}, "lowest_mixture_of_other_formulas": [{"formula": "Bi2Ga4O9", "space_group": "Pbam", "share_of_atoms": 0.75, "formation_energy_eV_per_atom": -1.841, "structure_is_from": "the Materials Project"}, {"formula": "Bi2O3", "space_group": "P2_1/c", "share_of_atoms": 0.25, "formation_energy_eV_per_atom": -1.284, "structure_is_from": "the Materials Project"}], "energy_above_that_mixture_meV_per_atom": 16}, "structure": {"cell": {"a": 5.433, "b": 5.14, "c": 9.969}, "sites": [["Bi", "4d", 0.25, 0, 0.1106], ["Ga", "4e", 0.25, 0.5, 0.3573], ["O", "4c", 0, 0.3624, 0.25], ["O", "8f", 0.0973, 0.2311, 0.9479]], "relaxed_in": "r²SCAN", "before_relaxation": {"source": "a measured one from the Crystallography Open Database", "space_group": "Pcca", "cell": {"a": 5.416, "b": 5.133, "c": 9.937}, "sites": [["Bi", "4d", 0.25, 0, 0.1098], ["Ga", "4e", 0.25, 0.5, 0.3583], ["O", "4c", 0, 0.3667, 0.25], ["O", "8f", 0.0945, 0.2314, 0.9497]]}}, "measured": ["Measured at an unlisted temperature: a = 5.416 Å, b = 5.133 Å and c = 9.937 Å (Belik et al., Chemistry of Materials 18, 133, 2006; COD 4002370). That crystal was made under high pressure. The relaxed volume is 0.8% larger. In the measured cell, the relaxed fractional coordinates put every atom within 0.03 Å of its measured place."], "notes_on_the_results": {"notes": ["Through its 6 O, Bi shares edges with 2 Bi, and corners with 2 Bi (Bi–O–Bi 92°) and 8 Ga. Through its 4 O, Ga shares corners with 8 Bi and 2 Ga (Ga–O–Ga 135°).", "Only estimates put some other structures of this formula higher, so one may still be lower. They rest partly on a stored DFT result in the DFT code's r²SCAN+rVV10, shifted by a fit to the scale of the DFT code's r²SCAN, and partly on a structure that a learned potential relaxed, and DFT didn't. The nearest are in space groups R3c and Pm-3m, and are estimated to lie about 30 and 185 meV per atom higher.", "The relaxed crystal is itself among the listed phases, one from the Materials Project, and the Materials Project or the COD lists a sample in its space group.", "No moments survive from a start with parallel spins.", "The band gap is indirect, from a point near k = (0.3, 0, 0) to the zone-boundary point k = (0, 0.5, 0). The least direct gap lies at the zone-boundary point k = (0, 0.5, 0). Here k is in the reciprocal axes of the conventional cell.", "Without spin–orbit coupling, a wide gap in r²SCAN of an oxide of Bi is typically within about 10% of the measured edge of absorption."]}, "run_times": {"relaxation_and_ground_state": ["The learned potential PET-MAD, first guess at the structure, which DFT may not use (20 atoms): 11 s on 4 vCPUs (AMD EPYC).", "r²SCAN single point, 3 runs (20 atoms): from 8 s (24 k-points) to 51 s (144 k-points) on 4 vCPUs, summing to 68 s.", "r²SCAN relaxation (20 atoms, 36 k-points, 6 steps): 10 s on 4 vCPUs (AMD EPYC 9R45).", "r²SCAN single point with band energies, 3 runs (20 atoms, 36 k-points): from 10 s (bands at 7 k-points) to 19 s (bands at 17 k-points) on 4 vCPUs, summing to 47 s.", "r²SCAN+SOC single point with band energies (20 atoms, 24 k-points, bands at 13 k-points): 33 s on 4 vCPUs (AMD EPYC 9R45).", "r²SCAN+SOC single point with band energies (20 atoms, 24 k-points, with a search for the band edges over many further k-points): 9 s on 16 vCPUs (AMD EPYC).", "Together these used 14 vCPU-minutes."]}}